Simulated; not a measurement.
{"material": "amorphous Hf₀.₇Y₀.₃O₁.₃₅N₀.₃₄ on GaN", "family": "amorphous insulators on GaN and silicon carbide", "design": {"channel": "GaN", "host": "Hf", "guest": "Y", "share": 0.3, "nitrogen": 0.2}, "what": "band alignment of amorphous Hf₀.₇Y₀.₃O₁.₃₅N₀.₃₄ on GaN(0001)", "method": "The line-up is the mean of 10 stacks in r²SCAN, and the insulator's edges are the median of 6 vibrating cells in dielectric-dependent PBE0. All were quenched with the learned potential PET-MAD. The channel's edges are HSE06's, with spin–orbit coupling. The code is our DFT code, but for the channel's lattice and spin–orbit shift and the permittivity, which are VASP's. The interfaces are abrupt, with no interlayer. A stack has a gap if r²SCAN gives it over 0.3 eV at its one k-point. The others are averaged in, and the barriers are unsound if they are the majority. The optical permittivity is from r²SCAN in VASP.", "check_against_measurements": {"summary": "Barriers for holes were compared with 18 photoemission values from three groups, mostly of simple oxides on GaN. A change of insulator within one group's values was 0.63 eV off, against 1.03 eV for predicting no change, but among the metal oxides alone it was hardly better than predicting no change. Barriers for electrons failed the same check (1.6 eV off, no better than no change), and oxynitrides, the interface's own dipole and the other properties are unchecked.", "properties": {"barrier for holes": {"bar": "missed, with an error in a change of 0.63 eV, where 0.5 was allowed and predicting no change gives 1.03", "least_change_taken_as_resolved": "0.65 eV"}}, "failed": {"barrier for electrons": "an error in a change of 1.63 eV, against a bar of 0.50 and 1.60 for predicting no change"}}, "known_limit": "Against 12 measured cases on GaN and SiC, ten of this method's conduction edges were within about 0.8 eV, as often high as low. MgO's was about 3 eV too low, and that of an oxide of Al and Ti 1.5 eV too high. So a change in the barrier for electrons between insulators was no better than predicting none.", "caveats": ["By our own rule, a cell is partly crystallised if its cations' strongest Bragg peak is over half a perfect crystal's. Glassy ones have 0.15 to 0.4 of it, and some lie between.", "The hybrid's gaps of these glasses can miss those of real films by about 2 eV either way. Silica's is 9.9 eV against a measured 8.9 (Afanas'ev and Stesmans, 2000), and MgO's barriers on GaN are 2.3 eV for holes and 0.1 for electrons, against a measured 1.2 and 2.8 (Supardan and colleagues, 2019)."], "against_photoemission": "This very pair wasn't compared. In the check's HfO₂ on GaN, the barrier for holes is 0.31 eV above the median of 2 series of measurements (whose values span 1.3 eV). Nitrogen moves the valence edge, and this design may miss by another amount.", "percent_of_stacks_with_a_gap": 100.0, "channel_gap_ev": 3.154, "values": {"electron_barrier_ev": 1.152, "hole_barrier_ev": 0.339, "insulator_gap_ev": 4.645, "density_g_cm3": 7.996, "optical_permittivity": 4.501}, "standard_errors_of_sampling": {"electron_barrier_ev": 0.093, "hole_barrier_ev": 0.121, "insulator_gap_ev": 0.115, "density_g_cm3": 0.048, "optical_permittivity": 0.016}, "partly_crystallised_but_counted_with_the_rest": {"stacks": "0 of 10", "cells_of_the_glass": "0 of 6"}, "definitions": "The barrier for holes is the channel's valence edge less the insulator's, and that for electrons is the insulator's conduction edge less the channel's. By our own rule, the glass's valence edge passes over one filled level for every 20 anions, which in oxides usually puts it 0.2 to 0.7 eV under the highest, and with nitrogen can put it further. Its conduction edge passes over up to as many empty levels that are spread over fewer than ten atoms.", "run_times": ["r²SCAN and HSE06 on the channel's crystal in our DFT code (4 atoms): 11 s on 16 vCPUs (Intel Xeon).", "melt, quench and vibrations of the glass with PET-MAD, 6 runs (99 atoms): 637 to 1,018 s each on 4 vCPUs (Intel Xeon).", "r²SCAN relaxation of the glass in our DFT code, 6 runs (99 atoms): 242 to 584 s each on 16 vCPUs (Intel Xeon).", "levels of the glass in our DFT code, once with HSE06 and twice with dielectric-dependent PBE0, 6 runs (99 atoms): 622 to 1,097 s each on 16 vCPUs (Intel Xeon).", "melt and quench of the insulator on the channel with PET-MAD, 10 runs (283 atoms): 491 to 1,580 s each on 16 vCPUs (AMD EPYC, Intel Xeon).", "r²SCAN relaxation of the stack in our DFT code, 10 runs (373 atoms): 401 to 989 s each on 16 vCPUs (Intel Xeon)."]}